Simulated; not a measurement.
{"formula": "CuAgAu6", "space_group": "P4/mmm", "property": "orbital make-up of the electronic states", "method": {"name": "r²SCAN, with Löwdin's projections of the states", "program": "our DFT code", "known_error": "In our tests on 61 crystals, our DFT code and VASP agreed within 0.05 eV on a centre and 1 point on a share nine times in ten, but another choice of orbitals often changes a share by 10 to 60% of itself, and typically moves a centre by 0.1 eV, or by 0.3 for an early metal's d and 0.7 for a metal's p."}, "notes": ["Our DFT code projects the states on free atoms' orbitals, made orthogonal by Löwdin's method, and our own script averages over energy, so counts and shares are approximate.", "A shell's centre is the mean energy of the middle 80% of its filled states, over all its element's atoms, and its marks are the means around their 10% and 90% points. Its count includes its share of the bonds, so a formally empty shell has one too.", "Energies are from the Fermi level, and states are counted down to −12 eV. A shell may have gaps between its marks, so its centre is a mean and needn't be a level. Weight in a distant band can pull a mark far out, and the centre too.", "Densities of states are of both spins, and are converged to about 5%, except beside narrow peaks and in dips. Those at the Fermi level are averaged over about 0.1 eV, so beside a steep edge they take in its tail.", "These states are calculated without spin–orbit coupling, which would split Au 5d."], "caution": "Some of these results are doubtful; see the notes after them.", "values": {"filled_shells": {"Cu 3d": {"electrons_per_atom": 9.8, "centre_eV": -2.28, "lower_mark_eV": -4.0, "upper_mark_eV": -1.7}, "Ag 4d": {"electrons_per_atom": 9.9, "centre_eV": -4.58, "lower_mark_eV": -6.4, "upper_mark_eV": -2.9}, "Au 5d": {"electrons_per_atom": 9.8, "centre_eV": -4.49, "lower_mark_eV": -6.5, "upper_mark_eV": -2.4}}, "states_at_the_fermi_level_per_eV_per_atom": 0.28, "mean_states_per_eV_per_atom_in_ranges_from_the_fermi_level": {"−1.5 to 0 eV": 0.27, "−0.3 to 0 eV": 0.24, "0 to 0.3 eV": 0.27, "0 to 1.5 eV": 0.27}, "shares_at_the_fermi_level_percent": {"Au 5d": 26, "Cu 3d": 3, "Ag 4d": 2, "the rest": 69}, "states_at_the_fermi_level_per_eV_per_atom_of_its_element": {"Cu 3d": 0.074, "Ag 4d": 0.035, "Au 5d": 0.095}}, "structure": {"cell": {"a": 4.099, "c": 7.988}, "sites": [["Cu", "1a", 0, 0, 0], ["Ag", "1b", 0, 0, 0.5], ["Au", "1c", 0.5, 0.5, 0], ["Au", "1d", 0.5, 0.5, 0.5], ["Au", "4i", 0, 0.5, 0.2412]], "relaxed_in": "r²SCAN", "starting_structure": "a calculated one from the Alexandria database"}, "ground_state": {"method": "r²SCAN", "program": "our DFT code", "energy_above_hull_meV_per_atom": 9, "magnetic_order": "none"}, "notes_on_the_results": {"notes": ["Within 1.5 eV of the Fermi level the density of states, per eV and atom and averaged over about 0.1 eV, is highest (0.33) at the lower end of that range. Within 1.5 eV of the Fermi level it is lowest (0.21) at −0.35 eV.", "The rest of the states lies in shells that aren't named, such as most elements' outer s, or in no orbital, as between the atoms. At the Fermi level it is so large that the named shells are a poor description. Most metals' empty p shells aren't projected on, so their neighbours' counts and shares take in part of that weight."]}, "run_times": {"this_property": ["Our DFT code, r²SCAN single point with density of states (8 atoms, 405 k-points, 2,304-point k-mesh for the density of states): 14 s on 16 vCPUs (AMD EPYC)."]}}